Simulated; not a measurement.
{"formula": "K4Ce3PuSe8", "space_group": "R-3m", "property": "band gap", "method": {"name": "HSE06, without phonons or spin–orbit coupling", "program": "dft", "known_error": "We have no test on such magnets, and in our tests on four magnetic dioxides of actinides HSE06 missed the measured gap by 0.3 eV on average."}, "notes": ["Spin–orbit coupling, which is left out, splits a partly filled f shell, and may change this gap markedly.", "The remaining notes are on the crystal's structure and ground state.", "r²SCAN leaves the 4f electron of trivalent Ce at the Fermi level, which can make an insulator a metal. A partly filled 4f shell has several states in r²SCAN, and a calculation can end in one that is up to 0.1 eV per atom above the lowest.", "A partly filled 5f shell has several states in r²SCAN, and a calculation can end in one that is up to 0.1 eV per atom above the lowest, with another gap and another ranking of the magnetic orders.", "r²SCAN puts the filled 5f levels of plutonium too high and the empty ones too low, so the real gap may be much wider than r²SCAN's.", "r²SCAN+rVV10 can choose the wrong magnetic order, or give one to a crystal that really has none."], "caution": "The crystal's structure or ground state is in some doubt; see the notes after the results.", "values": {"band_gap_eV": 2.69, "gap_type": null, "least_direct_gap_eV": null, "band_gap_with_spin_orbit_eV": null}, "structure": {"cell": {"a": 8.707, "c": 22.55}, "sites": [["K", "3a", 0, 0, 0], ["K", "9e", 0.5, 0, 0], ["Ce", "9d", 0.5, 0, 0.5], ["Pu", "3b", 0, 0, 0.5], ["Se", "6c", 0, 0, 0.2383], ["Se", "18h", 0.1651, 0.8349, 0.5707]], "relaxed_in": "r²SCAN+rVV10", "starting_structure": "a calculated one from the Alexandria database"}, "ground_state": {"method": "r²SCAN+rVV10", "program": "dft", "energy_above_hull_meV_per_atom": 1, "band_gap_eV": 0.4, "band_gap_with_spin_orbit_eV": 0.49, "magnetic_order": "antiferromagnetic", "kind_of_order_is_decided_in_this_method": false}, "notes_on_the_results": {"notes": ["Whether the gap is direct is left open, since the calculated cell, of 32 atoms, is nearly 8 copies of a smaller one, whose bands it folds together.", "HSE06 with spin–orbit coupling isn't set up here for magnets. The change that the coupling makes in r²SCAN+rVV10 would leave a gap of 2.78 eV, but what it does to this partly filled shell there needn't hold in HSE06.", "The remaining notes are on the crystal's structure and ground state.", "The ground state's moments on plutonium are the spins alone, without the orbital moments that spin–orbit coupling brings. The real moments on plutonium, and their order, may be quite different, or they may vanish.", "The ground state's band edges weren't searched for again with spin–orbit coupling, so its gap with that may be too wide."]}, "run_times": {"this_property": ["HSE06 single point with band energies, with its SCF unconverged, 2 runs (32 atoms, 4 k-points, bands at 4 k-points, spin-polarised): 6.0 to 9.3 min each on 32 vCPUs (Intel Xeon).", "PBEsol+U single point, 2 runs (32 atoms, 3 k-points, spin-polarised): 95 s to 18 min each on 4 vCPUs (Intel Xeon).", "PBEsol+U search for the lowest filling of the orbitals (32 atoms, 3 k-points, spin-polarised, light settings): 8.0 min on 16 vCPUs (Intel Xeon).", "HSE06 single point with band energies (32 atoms, 4 k-points, bands at 4 k-points, spin-polarised): 35 min on 32 vCPUs (Intel Xeon).", "Together these used 30 vCPU-hours."]}}